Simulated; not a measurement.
{"material": "amorphous MgAl₂O₄", "defect": "interstitial F", "method": "These results are calculated by density functional theory, in the hybrid HSE06 unless a key names another functional. The film is modelled by 6 periodic cells, with no surface, which were chosen from 8 for a low energy and a wide gap. First the learned potential PET-MAD-S 1.6 quenched them from the melt at about 60 K/ps, with springs to keep hot anions from pairing. r²SCAN then aged each by keeping whichever of over 100 local disturbances lowered it, and r²SCAN+rVV10 relaxed it to zero stress. Plain r²SCAN then relaxed its atoms once more. Each site is a random hollow of a cell. The film only relaxes about the defect, and isn't melted or annealed with it, so an impurity that was there during growth may be bonded otherwise. The search can move the defect by a bond or more, and to another place at each charge. Our plane-wave PAW DFT code relaxed each charge at fixed volume and spin, first in r²SCAN (500 eV) from distorted starts and from the neighbouring charges' structures, and then in HSE06 (450 eV) from the best of those, at the k-point (¼, ¼, ¼), with Γ too for the band edges. Spin–orbit coupling and zero-point motion are left out. Charged cells have Kumagai and Oba's correction, and vertical levels that of Gake et al., both in our own code, with the film's dielectric constants from perturbation theory in r²SCAN, at Γ in one to three of its cells.", "known_error": "In our tests, mostly on vacancies, H and main-group guests in oxides and nitrides, a site's thermodynamic level in HSE06 moved by 0.05 eV in VASP at the same structures (root mean square), by 0.2 in a cell four times as large, and by 0.2 with 60% more starts, which moved a mean of six sites by 0.1. Most hardly moved, and a few by 1 eV or more. Those starts moved HSE06's vertical levels by 0.4 eV, and formation energies in both HSE06 and r²SCAN by 0.2, apart from two sites in Si₃N₄. Where we compared them, HSE06's gaps of such cells lay from about 1.5 eV under measured ones (SiO₂ and AlN) to about 1 over (Nb₂O₅), so whether a level near an edge is in a real film's gap isn't settled.", "check_against_measurements": "In HSE06, eleven vertical levels in amorphous oxides were 0.9 eV from measured absorption, photoemission and detrapping energies (root mean square), which misses our bar of 0.6, though an absorption also has the attraction that these leave out. The error in a change was 1.2 eV, against 2.1 for predicting none. HSE06's thermodynamic levels in two silicate glasses failed against redox potentials in melts: under 80% of pairs were in order, and changes were worse than predicting none. A melt compensates each charge and these cells don't, and the errors follow the defect's charge, by about 1 eV for each unit.", "definitions": "A level is the Fermi level at which two relaxed charges are equal in energy, whatever barrier lies between them. A vertical level keeps the atoms of its first charge, and has no attraction between electron and hole. Each method's edges are its own highest filled and lowest empty levels of the same cell with nothing added. They can be tail states, and they and the film's own traps can lie on the miscoordinated atoms that a fast quench leaves. U is the level at which a charge gains an electron less that at which it loses one. It is given only at sites where every carrier is on or beside the defect, so its mean needn't be the difference of the mean levels. A carrier counts as spread if under about half of it lies in a sphere of 15 atoms' volume. So small a cell can't hold a shallow, hydrogen-like state. A state with no unpaired electron is spin-restricted. Each method has its own state of each charge, which is the lowest that it found, except that one with a spread carrier has to be 0.7 eV lower to count, and one with a carrier trapped elsewhere 0.5 eV. Charges that weren't tried can be lower, as the film itself can trap further carriers. A bond is any contact within 0.45 Å of the covalent radii's sum that no third atom bridges at over 80°. Formation energies have the Fermi level at the method's own valence edge, and exchange atoms with F₂ molecules. They leave out what the glass itself gained, where undoing the defect shows a gain. An atom's spin or share is that in its Voronoi cell.", "charges_tried": ["0", "−1"], "site": "6 of 6", "place_angstrom": [0.29, 3.29, 4.01], "the_host_cells_atoms_by_number_of_bonds_in_r2scan": {"Al": {"4": 23, "5": 6, "6": 1}, "Mg": {"4": 3, "5": 10, "6": 2}, "O": {"2": 1, "3": 36, "4": 23}}, "structure_before_relaxing_made_from_the_r2scan_host": {"lattice_angstrom": [[10.777, 0.455, 0.009], [0.46, 10.719, 0.26], [0.009, 0.255, 10.437]], "positions_angstrom": {"Al1": [5.58, 5.84, 9.17], "Al2": [3.42, 5.68, 2.55], "Al3": [3.19, 7.6, 10.4], "Al4": [10.91, 7.43, 4.45], "Al5": [8.45, 6.9, 9.33], "Al6": [9.54, 1.16, 0.2], "Al7": [2.92, 4.73, 9.94], "Al8": [7.82, 10.44, 2.09], "Al9": [3.44, 0.63, 5.79], "Al10": [1.06, 5.34, 6.93], "Al11": [5.1, 0.59, 8.4], "Al12": [5.46, 10.96, 3.28], "Al13": [1.21, 2.28, 7.05], "Al14": [6.69, 5.85, 2.71], "Al15": [5.14, 2.85, 4.36], "Al16": [1.05, 9.65, 5.52], "Al17": [4.01, 3.77, 7.15], "Al18": [10.53, 1.83, 4.26], "Al19": [8.96, 7.82, 1.98], "Al20": [1.14, 8.8, 1.33], "Al21": [8.56, 9.92, 9.48], "Al22": [2.88, 5.2, 4.97], "Al23": [10.39, 8.37, 7.39], "Al24": [2.62, 1.91, 9.52], "Al25": [9.21, 4.4, 7.42], "Al26": [1.63, 0.43, 1.91], "Al27": [6.62, 8.29, 3.85], "Al28": [11.25, 3.87, 10.9], "Al29": [7.09, 1.99, 6.51], "Al30": [5.28, 3.91, 1.31], "Mg31": [6.42, 8.4, 0.44], "Mg32": [6.76, 9.64, 7.0], "Mg33": [8.61, 10.13, 4.85], "Mg34": [3.24, 8.6, 4.04], "Mg35": [9.54, 4.7, 3.35], "Mg36": [6.44, 4.97, 5.8], "Mg37": [7.59, 2.41, 3.0], "Mg38": [1.14, 10.15, 9.04], "Mg39": [9.51, 1.0, 7.07], "Mg40": [8.37, 6.99, 5.31], "Mg41": [8.75, 4.52, 0.59], "Mg42": [4.3, 10.02, 1.06], "Mg43": [0.45, 5.89, 0.9], "Mg44": [6.89, 3.56, 8.7], "Mg45": [2.75, 2.63, 2.42], "O46": [10.46, 10.87, 4.7], "O47": [2.54, 9.39, 2.22], "O48": [1.3, 1.29, 8.51], "O49": [1.77, 8.66, 10.11], "O50": [1.33, 8.23, 4.53], "O51": [3.48, 6.61, 4.06], "O52": [3.31, 3.4, 8.81], "O53": [2.79, 4.26, 3.44], "O54": [5.02, 10.57, 7.17], "O55": [6.17, 4.46, 10.26], "O56": [7.74, 4.51, 2.29], "O57": [11.22, 9.96, 7.28], "O58": [10.61, 4.61, 1.73], "O59": [6.79, 0.56, 3.42], "O60": [9.0, 8.45, 8.53], "O61": [0.23, 3.79, 7.29], "O62": [2.77, 5.04, 6.8], "O63": [7.05, 7.43, 2.1], "O64": [9.5, 6.68, 3.57], "O65": [8.37, 9.09, 3.19], "O66": [1.2, 4.74, 10.0], "O67": [4.53, 8.32, 0.25], "O68": [2.71, 10.2, 5.5], "O69": [9.26, 2.89, 3.88], "O70": [8.2, 11.1, 6.63], "O71": [6.72, 2.97, 5.14], "O72": [2.91, 2.23, 6.52], "O73": [7.25, 8.64, 5.49], "O74": [3.59, 3.76, 0.94], "O75": [3.87, 0.73, 9.61], "O76": [3.85, 6.18, 9.47], "O77": [6.9, 10.19, 9.01], "O78": [8.41, 9.19, 0.7], "O79": [9.37, 0.44, 9.09], "O80": [1.0, 5.57, 5.15], "O81": [8.39, 5.31, 6.21], "O82": [0.62, 10.52, 1.11], "O83": [8.37, 2.8, 7.48], "O84": [9.88, 8.12, 5.76], "O85": [5.13, 9.24, 3.8], "O86": [0.14, 1.45, 6.0], "O87": [4.4, 1.28, 4.47], "O88": [6.14, 10.24, 1.61], "O89": [1.12, 1.51, 3.17], "O90": [9.79, 3.11, 10.33], "O91": [4.51, 4.16, 5.38], "O92": [5.55, 2.85, 2.65], "O93": [8.17, 1.18, 1.26], "O94": [6.62, 6.41, 4.37], "O95": [2.45, 6.37, 1.26], "O96": [9.14, 6.56, 0.51], "O97": [6.7, 7.16, 9.39], "O98": [1.72, 1.91, 0.62], "O99": [0.48, 6.57, 7.94], "O100": [3.46, 0.77, 2.1], "O101": [5.12, 5.5, 2.06], "O102": [5.79, 2.13, 7.78], "O103": [8.58, 5.16, 8.91], "O104": [5.59, 4.83, 7.69], "O105": [10.78, 8.09, 1.86], "F106": [0.29, 3.29, 4.01]}}, "gap_in_hse06_ev": 5.0, "gap_in_r2scan_ev": 3.91, "levels": [{"charges": "0/−1", "above_valence_edge_in_hse06_ev": 0.72, "below_conduction_edge_in_hse06_ev": 4.28, "above_valence_edge_in_r2scan_ev": -0.09, "notes_on_hse06": ["Here the spin changes on the atoms beside the F, and hardly on the F itself."]}], "vertical_levels": [{"from_charge": "0", "to_charge": "−1", "above_valence_edge_in_hse06_ev": 3.57, "below_conduction_edge_in_hse06_ev": 1.43}], "states_in_hse06": [{"charge": "0", "unpaired_electrons": 1, "carriers": "on or beside the defect", "lowest_of_the_charges_tried_at_fermi_levels": "below 0.72 eV", "formation_energy_in_hse06_ev": -0.99, "formation_energy_in_r2scan_ev": -1.28, "bonds_of_the_added_F": "Al at 1.75, Mg at 2.14 Å", "atoms_with_most_spin": [{"atom": "O81", "spin": 0.87, "from_the_added_atom_angstrom": 2.5, "bonds": "Al at 2.00, Mg at 2.00, Mg at 2.45 Å"}], "other_minima": [{"uncorrected_energy_over_this_in_hse06_ev": -0.45, "unpaired_electrons": 1, "carriers": "some trapped elsewhere in the film"}], "unpaired_electrons_tried_in_either_method": [1], "starts": {"HSE06": 2, "r²SCAN": 29}, "largest_force_ev_per_angstrom": 0.024, "relaxed_positions_of_atoms_that_moved_over_0.15_angstrom": {"Al5": [8.3, 6.9, 9.07], "Al25": [9.36, 4.23, 7.51], "Mg36": [6.18, 5.14, 5.88], "O61": [0.35, 3.74, 7.4], "O71": [6.72, 3.1, 5.22], "O81": [7.6, 6.62, 7.21], "O96": [9.08, 6.58, 0.32], "O97": [6.61, 7.14, 9.55], "F106": [-1.76, 4.57, 5.97]}}, {"charge": "−1", "unpaired_electrons": 0, "lowest_of_the_charges_tried_at_fermi_levels": "above 0.72 eV", "formation_energy_in_hse06_ev": -0.27, "formation_energy_in_r2scan_ev": -1.37, "correction_included_in_hse06_ev": 0.1, "bonds_of_the_added_F": "Al at 1.88, Mg at 2.04, Mg at 2.06 Å", "other_minima": [{"uncorrected_energy_over_this_in_hse06_ev": 0.27, "unpaired_electrons": 0}], "unpaired_electrons_tried_in_either_method": [0], "starts": {"HSE06": 2, "r²SCAN": 18}, "largest_force_ev_per_angstrom": 0.021, "relaxed_positions_of_atoms_that_moved_over_0.15_angstrom": {"Al5": [8.5, 6.85, 9.07], "Al25": [9.2, 4.59, 7.5], "Mg36": [6.23, 4.93, 5.69], "Mg40": [8.47, 6.97, 5.54], "O55": [5.98, 4.44, 10.21], "O60": [9.06, 8.61, 8.58], "O74": [3.52, 3.88, 1.01], "O81": [9.31, 6.48, 7.43], "O84": [9.94, 8.32, 5.66], "O96": [9.18, 6.57, 0.34], "O99": [0.98, 6.92, 7.84], "O103": [8.33, 4.95, 9.03], "F106": [-2.52, 4.5, 5.91]}}]}